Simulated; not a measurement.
{"formula": "Cs2KYbF6", "space_group": "Fm-3m", "property": "effective masses", "method": {"name": "r²SCAN without spin–orbit coupling or phonons, as the bare bands' conductivity masses, averaged over each edge's carriers at 300 K", "program": "The DFT code and BoltzTraP2 26.3.1"}, "notes": ["The distance to the next band is the least at one k-point, among the states within 0.1 eV of the edge.", "The masses are averaged over magnetic domains.", "A density-of-states mass is that of one band with both spins which would hold as many carriers.", "Spin–orbit coupling on its heavy atoms can change the masses markedly.", "The moments are held in their order, which a real crystal may have lost at 300 K. Another order, even of nearly the same energy, can halve or double a heavy mass.", "Values are capped at 50 mₑ. A heavier mass is only rough, and the interpolation's noise can make it far too light.", "The remaining notes are on the crystal's structure and ground state.", "r²SCAN binds trivalent Yb too weakly, by about 0.6 eV for each Yb atom beyond its usual error, and divalent YbCl₂ by 0.4, in our tests against measurement. It also puts Yb's filled 4f levels too high, which narrows the gap of a compound of divalent Yb or closes it.", "Beside the open 4f shell of trivalent Ce, Eu or Yb, the gap in r²SCAN usually opens at the 4f levels, and was 4 to 8 times too narrow in our tests on five oxides.", "With spin–orbit coupling a gap in r²SCAN is usually too narrow, so it needn't be nearer the real one than the gap without.", "r²SCAN can choose the wrong magnetic order, or give one to a crystal that really has none."], "caution": "Some of these results are doubtful; see the notes after them.", "structure": {"cell": {"a": 9.378}, "sites": [["Cs", "8c", 0.25, 0.25, 0.25], ["K", "4a", 0, 0, 0], ["Yb", "4b", 0.5, 0.5, 0.5], ["F", "24e", 0.2722, 0, 0]], "relaxed_in": "r²SCAN", "starting_structure": "a guess, made by putting other elements into another crystal's structure, and relaxing or resizing it with learned potentials"}, "values": {"electron_mass_mₑ": "over 50", "electron_density_of_states_mass_mₑ": 23, "effective_density_of_conduction_states_at_300_K_per_cm3": 2.8e+21, "conduction_bottom_at": "L", "distance_to_the_next_conduction_band_of_its_spin_eV": 4.05, "distance_to_the_conduction_bottom_of_the_other_spin_eV": 4.07, "hole_mass_mₑ": "over 50", "hole_density_of_states_mass_mₑ": 41, "effective_density_of_valence_states_at_300_K_per_cm3": 6.6e+21, "valence_top_at": "Γ", "distance_to_the_next_valence_band_of_its_spin_eV": 0.0, "distance_to_the_valence_top_of_the_other_spin_eV": 0.96}, "ground_state": {"method": "r²SCAN", "program": "dft", "energy_above_hull_meV_per_atom": 0, "magnetic_order": "ferromagnetic", "kind_of_order_is_decided_in_this_method": false}, "notes_on_the_results": {"notes": ["Electrons, whose edge lies at L: 710 mₑ in all directions. Their density-of-states mass, that of one band with both spins which would hold as many carriers as all their valleys do, is 23.4 mₑ. At the edge's own wavevector, the next band of its spin lies 5.88 eV higher. Among the states within 0.1 eV of the edge, that vertical distance falls to about 4.05 eV. The other spin's edge lies about 4.07 eV higher.", "Holes, whose edge lies at Γ: 790 mₑ in all directions. Their density-of-states mass, that of one band with both spins which would hold as many carriers as all their valleys do, is 41.1 mₑ. Two bands of one spin meet at the edge, to within 5 meV. The other spin's edge lies about 0.96 eV lower.", "The gap of these bands, 1.22 eV, is well under HSE06's, 6.80, so their edges may be other states than the real ones, or have other shapes.", "The remaining notes are on the crystal's structure and ground state.", "The magnetic order is undecided, since the lowest states are too close to rank with confidence.", "A distortion to a lower symmetry shifts atoms by up to 0.02 Å, which is averaged out in the structure that is given."], "on_the_method": {"known_error": "We have no test on magnets or on bands as narrow as its electrons' and holes', whose masses depend strongly on the functional, and whose real carriers often hop as small polarons."}}, "run_times": {"this_property": ["r²SCAN single point with band energies, 4 runs (10 atoms, 6×6×6 k-mesh, spin-polarised): from 14 s (bands at 44 k-points) to 38 s (bands at 320 k-points) on 16 vCPUs (Intel Xeon), summing to 1.8 min.", "BoltzTraP2, band interpolation and Boltzmann transport (10 atoms, 4 bands, 44 irreducible k-points): 3 s on 4 vCPUs (AMD EPYC).", "Together these used 29 vCPU-minutes."]}}